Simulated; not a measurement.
{"formula": "MgTa2O6", "space_group": "P4_2/mnm", "property": "point defect", "of": {"defect": "Ti on Ta's site"}, "method": {"name": "r²SCAN supercell at one k-point, searched from several starting structures in PBEsol, corrected for its size, and set against HSE06's band edges", "program": "VASP 6.6.1, with our DFT code for the band edges and the permittivity, and pydefect 0.10.1 for the correction", "known_error": "Twenty-four acceptors' levels were 0.26 eV from measured ones on average, and mostly too deep, and localised holes were up to 0.8 eV too deep; formation energies were 0.5 eV off for Schottky and Frenkel pairs, nearly all in halides, and a like calculation of neutral oxygen vacancies was 0.8 eV off."}, "notes": ["Charges from +1 to −2 were calculated, in a supercell of 90 atoms whose images lie 10.3 Å apart. There, at one mean-value k-point, away from Γ, VASP relaxed nine defect structures with PBEsol, and then, with r²SCAN, the best at each charge that the defect held. A relaxation stops, often at its first step in the second functional, once it is predicted to gain under 4 meV more in the first or 8 meV in the second, and that gain is counted. One that runs out of steps may have up to 50 meV left. The size correction (after Kumagai and Oba) uses a static permittivity of 31 to 32 by axis.", "Where Ti has a partly filled d or f shell, its levels are less sure, since r²SCAN misplaces such a shell.", "The remaining notes are on the crystal's structure and ground state.", "A real form can lie above another if it is made at high pressure or temperature. DFT can also misrank two forms, as r²SCAN puts rutile above anatase, and hcp Co above bcc.", "In a wide-gap oxide of Ti, V, Nb, Ta, Mo or W, the gap in r²SCAN is typically 0 to 15% below the measured edge of absorption, by our tests."], "caution": "Some of these results are doubtful; see the notes after them.", "values": {"host_band_gap_eV": 4.4, "stable_charges": [0, -1, -2], "further_charges_may_be_stable": true, "transition_levels": [{"charges": "0/-1", "above_valence_band_eV": 0.61, "below_conduction_band_eV": 3.79, "kind": "hole localised at the defect"}, {"charges": "-1/-2", "above_valence_band_eV": 3.98, "below_conduction_band_eV": 0.42}], "formation_energy_with_fermi_level_at_valence_band_top_eV": {"+1": 2.54, "0": 1.73, "-1": 2.34, "-2": 6.32}, "formation_energy_with_fermi_level_in_mid_gap_eV": 0.14, "growth_for_these_energies": {"favours_the_defect": "most", "chemical_potentials_from_elements_at_0_K_eV": {"Ti": -7.78, "Ta": -8.23}, "in_equilibrium_with": ["O₂ gas at 1000 K and 1 bar", "solid MgTi₂O₅ from the Materials Project"]}, "unpaired_electrons": {"0": 1, "-1": 0, "-2": 1}, "capture_of_a_carrier": {"charge_before": 0, "captures": "electron", "zero_phonon_line_eV": 3.79, "relaxation_energy_eV": 1.35, "mean_phonon_energy_meV": 54, "huang_rhys_factor": 25.1, "classical_barrier_to_nonradiative_capture_eV": 1.1, "emission_peak_if_radiative_eV": 2.44, "emission_width_at_300_K_eV": 0.72}}, "structure": {"cell": {"a": 4.724, "c": 9.191}, "sites": [["Mg", "2a", 0, 0, 0], ["Ta", "4e", 0, 0, 0.3322], ["O", "4f", 0.3106, 0.3106, 0], ["O", "8j", 0.2977, 0.2977, 0.3244]], "relaxed_in": "r²SCAN", "starting_structure": "a measured one from the Crystallography Open Database"}, "ground_state": {"method": "r²SCAN", "program": "our DFT code", "energy_above_hull_meV_per_atom": 6, "magnetic_order": "none"}, "notes_on_the_results": {"notes": ["Aligned by the mean electrostatic potential, HSE06's valence-band top lies 0.72 eV below r²SCAN's, and its conduction-band bottom 0.31 eV above r²SCAN's, whose gap is 3.37 eV with the supercell's settings. These values leave out spin–orbit coupling, which hardly changes the ground state's gap. Unless it is said below, a deep level stays put while those edges move, so its depth changes by that edge's shift.", "At the level (0/−1) the hole is localised on a single O (one with 1 Mg, 1 Ta and 1 Ti neighbours). Its energy is taken from the orbital that it empties, in the distorted cell with that orbital filled, since r²SCAN would spread it out, and moves with the valence-band top from r²SCAN to HSE06. It isn't known whether the defect can turn positive, since no starting structure put a second hole into the first one's distortion.", "At a charge of −1, it has 6 O at 1.97 Å, where Ta had 6 O at 1.99 Å. At a charge of −2, with one unpaired electron and 59% of the atoms' spin on one Ti, it has 6 O at 1.99 to 2.02 Å, where Ta had 6 O at 1.99 Å. At a charge of 0 the defect has the localised hole. 74% of its orbital is on one O. The O's bond to Ta, of 1.94 Å, lengthens by 0.20 Å, its bond to Ti, of 1.97 Å, lengthens by 0.17 Å, and its bond to Mg, of 2.07 Å, hardly changes.", "At a charge of 0 the defect can capture an electron from the conduction-band bottom, which frees 3.79 eV. The atoms then move, by 3.6 amu^½ Å in mass-weighted distance, and give 1.35 eV to phonons, so the emission peaks at 2.44 eV. Of that relaxation, 0.35 eV is the correction for the cell's size, mostly for the ions' polarisation beyond it. The motion and its forces are only those within the cell. By the forces that set off that motion, the phonons' mean energy is 54 meV, and so the Huang–Rhys factor is 25. That makes the band 0.63 eV wide at half its height in the cold, and 0.72 eV at 300 K. The two states' parabolas cross 1.1 eV up, which is the classical barrier to capture without light. Any error in HSE06's gap passes into these energies. Stiff modes rule the phonons' mean energy, so the Huang–Rhys factor is a lower bound. The electron is taken from its band's edge, though by this method it first traps itself in this crystal, by 0.30 eV, which would lower the zero-phonon line by as much. In our tests in GaN, this method's emission peaks were 0.15 to 0.9 eV too low.", "By this method a hole also traps itself in the perfect crystal, by 0.43 eV, so no more than the rest of its depth binds it to the defect.", "O₂ is taken as no richer than at 1000 K and 1 bar, and all else is at 0 K. With the Fermi level less than 2.06 eV below the conduction-band bottom its energy is below zero, so it would form until it had pushed the Fermi level back.", "By this method, the last electron at a charge of −2 is bound hardly more deeply, if at all, than one that traps itself in the perfect crystal, which gains 0.30 eV with its self-interaction avoided. So it may belong or pass to the host, and that charge may not be stable. Only the nearest neighbours are listed, so longer bonds may be left out. In such a compound of Ta, HSE06's gap may be too wide as well as too narrow, and the levels' depths err with it. The edges' error also passes into the formation energies of charged states, and of those with a shallow or localised carrier.", "The remaining notes are on the crystal's structure and ground state.", "The crystal lies 6 meV per atom above another structure of this formula, one built by analogy with a form of CdTa₂O₆, in space group Pbcn."]}, "run_times": {"this_property": ["Our DFT code, r²SCAN single point (18 atoms, 75 k-points): 5 s on 4 vCPUs (Intel Xeon 6975P-C).", "Our DFT code, HSE06 single point with band energies (18 atoms, 32 k-points, bands at 1 k-point): 23 s on 16 vCPUs (AMD EPYC).", "Our DFT code, r²SCAN single point with band energies (18 atoms, 108 k-points, bands at 4 k-points): 11 s on 4 vCPUs (AMD EPYC).", "Our DFT code, r²SCAN DFPT Γ-point phonons, permittivity and Born charges with their ground state (18 atoms, 75 k-points, further k-points of its own for the field's response): 22 s on 16 vCPUs (AMD EPYC).", "pydefect, finite-size charge corrections, 13 runs: 2 to 3 s each on 4 vCPUs, summing to 28 s.", "Its runs, timed or not, include those on the perfect crystal, and any on an element, but not those behind its hull of competing phases."]}}